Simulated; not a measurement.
{"formula": "HfBe", "space_group": "Cmcm", "property": "surface energy and work function", "of": {"face": "(0 0 1)", "termination": "HfBe, with HfBe at 1.87 Å beneath it as cut"}, "method": {"name": "r²SCAN on a slab", "program": "dft", "known_error": "In our r²SCAN tests on four faces of Fe and Ni, work functions were 0.25 to 1.0 eV too low, and Fe's mean surface energy matched measurement; other magnets' are untested."}, "notes": ["The slab was started in the crystal's magnetic order, and no other was tried at the face.", "The surface stress is rough: in our test on one face of a metal, it went from 0.8 to 1.9 N/m with the mesh and the thickness.", "The cut breaks 24.0 Hf–Be (2.65 Å), 12.0 Hf–Hf (3.20 Å) and 6.0 Be–Be (2.23 Å) bonds per nm², for the two new faces together.", "The slab is bare and stoichiometric. A learned potential (PET-OMat) chose its cut and starting positions, from which r²SCAN relaxed it. A reconstruction may have been missed, and no other thickness was tried.", "The values leave out spin–orbit coupling.", "The remaining notes are on the crystal's structure and ground state.", "A real form can lie above another if it is made at high pressure or temperature. DFT can also misrank two forms, as r²SCAN puts rutile above anatase, and hcp Co above bcc."], "caution": "The crystal's structure or ground state is in some doubt; see the notes after the results.", "structure": {"cell": {"a": 3.317, "b": 10.032, "c": 3.729}, "sites": [["Hf", "4c", 0, 0.1503, 0.25], ["Be", "4c", 0, 0.439, 0.25]], "relaxed_in": "r²SCAN", "starting_structure": "a calculated one from the Materials Project", "slab": {"atoms": 12, "thickness_A": 11.2, "surface_cell": {"a": 3.32, "b": 5.28, "gamma": 108.3}}}, "values": {"surface_energy_J_per_m2": 2.23, "work_function_eV": 3.84, "tensile_surface_stress_averaged_over_directions_N_per_m": 2.6, "outer_atoms_move_out_from_slab_middle_A": {"Hf": -0.09, "Be": -0.03}}, "ground_state": {"method": "r²SCAN", "program": "dft", "energy_above_hull_meV_per_atom": 45, "magnetic_order": "ferromagnetic", "kind_of_order_is_decided_in_this_method": false}, "notes_on_the_results": {"notes": ["The remaining notes are on the crystal's structure and ground state.", "Another structure of this formula, one built by analogy in space group Pm-3m, lies 7 meV per atom below the crystal.", "The magnetic order is undecided, since the lowest states are too close to rank with confidence. DFT often gives a metal weak moments that the real one lacks, so this one's may not be real."]}, "run_times": {"this_property": ["The learned potential PET-OMat, first guess at the structure, which DFT may not use (4 atoms): 8 s on 4 vCPUs (Intel Xeon).", "The learned potential PET-OMat, screening and relaxations of candidate slabs, 3 runs (at most 96 atoms): from 18 s (1 face) to 1.9 min (12 faces) on 16 vCPUs (AMD EPYC), summing to 2.8 min.", "r²SCAN relaxation in a fixed cell, 4 runs (spin-polarised, cell with vacuum): from 23 s (12 atoms, 110 k-points, 4 steps) to 52 s (16 atoms, 70 k-points, 5 steps) on 16 vCPUs, summing to 2.8 min.", "r²SCAN single point, 6 runs (spin-polarised): from 28 s (4 atoms, 5,202 k-points) to 1.8 min (16 atoms, 165 k-points, cell with vacuum) on 16 vCPUs, summing to 5.2 min.", "Together these used 2.9 vCPU-hours.", "These runs were for 3 cuts of its faces together."]}}